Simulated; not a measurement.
{"formula": "TlYGeSe3", "space_group": "P2_1/m", "property": "electric field gradients and quadrupole couplings", "method": {"name": "r²SCAN+rVV10", "program": "dft", "known_error": "In our tests on 74 crystals, 83 quadrupole couplings of various elements lay typically 10% from the measured ones, and within 25% four times in five, though small ones can be far off."}, "notes": ["The gradients are for atoms at rest. Vzz is the tensor's principal value of largest size. A coupling is the size of eQVzz/h, for the isotope's tabulated quadrupole moment Q (Stone, IAEA, INDC(NDS)-0833, 2021). A site's number counts its element's sites in the structure's order.", "Spin–orbit coupling is left out, which can move the gradients at and beside Tl. In our tests it moved some heavy elements' by next to nothing, and Bi's in Bi₂Se₃ by over half.", "We haven't compared a gradient at Tl with measurement, so the known error doesn't cover it.", "The remaining notes are on the crystal's structure and ground state.", "Without spin–orbit coupling, a narrow gap in r²SCAN+rVV10 of a compound of Sb, Te, Hg or Tl can be too wide as well as too narrow."], "structure": {"cell": {"a": 8.341, "b": 3.988, "c": 10.811, "beta": 106.44}, "sites": [["Tl", "2e", 0.2429, 0.25, 0.2835], ["Y", "2e", 0.6429, 0.25, 0.1567], ["Ge", "2e", 0.1313, 0.25, 0.5571], ["Se", "2e", 0.1015, 0.25, 0.7784], ["Se", "2e", 0.6114, 0.25, 0.8895], ["Se", "2e", 0.6599, 0.25, 0.4255]], "relaxed_in": "r²SCAN+rVV10", "starting_structure": "a calculated one from the Open Quantum Materials Database"}, "values": {"sites": {"Tl": {"Vzz_1e21_V_per_m2": -9.65, "asymmetry": 0.79}, "Y": {"Vzz_1e21_V_per_m2": -0.94, "asymmetry": 0.69}, "Ge": {"Vzz_1e21_V_per_m2": -6.63, "asymmetry": 0.3, "Vzz_axis": "at 37° to its shortest bond (to Se)", "isotope": "73Ge", "quadrupole_coupling_size_MHz": 31.4, "highest_NQR_line_MHz": 5.2}, "Se1": {"Vzz_1e21_V_per_m2": 23.8, "asymmetry": 0.22}, "Se2": {"Vzz_1e21_V_per_m2": 4.22, "asymmetry": 0.73}, "Se3": {"Vzz_1e21_V_per_m2": -20.3, "asymmetry": 0.67}}}, "ground_state": {"method": "r²SCAN+rVV10", "program": "dft", "energy_above_hull_meV_per_atom": 36, "magnetic_order": "none"}, "notes_on_the_results": {"notes": ["By Löwdin's projections, Ge's p orbital along the axis of Vzz holds 0.79 electrons, and the two across it 0.68 each on average. These counts move charge from anions to cations, so they compare only between sites with like neighbours, and to about 0.03 electron. In our tests an imbalance of under 0.2 electron followed the gradient poorly."]}, "run_times": {"this_property": ["r²SCAN+rVV10 single point with electric field gradients (12 atoms, 120 k-points): 9 s on 16 vCPUs (Intel Xeon).", "r²SCAN+rVV10 single point (12 atoms, 120 k-points): 22 s on 16 vCPUs (Intel Xeon).", "Together these used 8.3 vCPU-minutes."]}}